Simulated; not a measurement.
{"formula": "MgSnP2O7", "space_group": "P2_1/c", "property": "elastic stiffness", "method": {"name": "r²SCAN, from the stresses under strains of about 1% with the atoms relaxed, at 0 K", "program": "dft", "known_error": "In our tests of r²SCAN on semiconductors and insulators without moments, the bulk modulus was typically 6% from the measured one (167 crystals), and the shear modulus 4%, mostly too high (57)."}, "notes": ["The constants are the independent ones, in Voigt's notation, with x along a and y in the plane of a and b.", "The first three moduli are a polycrystal's, as Hill's means of Reuss's and Voigt's bounds, and they give the sound speeds and the Debye temperature. The hydrostatic bulk modulus is a single crystal's, in the limit of zero pressure. The minimum conductivity is Cahill's estimate of what vibrations alone would carry in the same solid fully disordered, at high temperature, and isn't the crystal's.", "An elastically stable crystal can still have unstable vibrations.", "The values leave out spin–orbit coupling.", "The remaining notes are on the crystal's structure and ground state.", "The gap in r²SCAN is typically 20 to 30% too narrow, by our tests."], "caution": "The crystal's structure or ground state is in some doubt; see the notes after the results.", "values": {"bulk_modulus_GPa": 51.0, "shear_modulus_GPa": 36.4, "young_modulus_GPa": 88.2, "poisson_ratio": 0.21, "elastically_stable": true, "elastic_constants_GPa": {"C11": 126, "C12": 33.9, "C13": 31.3, "C22": 101, "C23": 20.4, "C33": 76.3, "C44": 30.1, "C55": 49.4, "C66": 41.0, "C15": -9.3, "C25": -10.1, "C35": 17.4, "C46": -5.5}, "density_g_per_cm3": 3.66, "hydrostatic_bulk_modulus_GPa": 49.3, "bulk_modulus_bounds_GPa": [49.3, 52.7], "shear_modulus_bounds_GPa": [34.2, 38.6], "universal_anisotropy_index": 0.72, "bulk_over_shear_modulus": 1.4, "young_moduli_along_x_y_z_GPa": [103, 86.8, 58.1], "linear_compressibilities_along_x_y_z_per_TPa": [3.5, 6.49, 10.3], "longitudinal_sound_speed_km_per_s": 5.21, "transverse_sound_speed_km_per_s": 3.15, "mean_sound_speed_km_per_s": 3.48, "debye_temperature_K": 440, "minimum_lattice_thermal_conductivity_W_per_m_K": 1.2}, "structure": {"cell": {"a": 6.971, "b": 9.402, "c": 9.316, "beta": 109.73}, "sites": [["Mg", "4e", 0.1881, 0.0564, 0.2941], ["Sn", "4e", 0.303, 0.1134, 0.9483], ["P", "4e", 0.0159, 0.7055, 0.9608], ["P", "4e", 0.4044, 0.7355, 0.7275], ["O", "4e", 0.0163, 0.5945, 0.8444], ["O", "4e", 0.011, 0.1435, 0.0991], ["O", "4e", 0.1504, 0.181, 0.4642], ["O", "4e", 0.2252, 0.6847, 0.0983], ["O", "4e", 0.3603, 0.5778, 0.7207], ["O", "4e", 0.4025, 0.2291, 0.3121], ["O", "4e", 0.4206, 0.696, 0.3776]], "relaxed_in": "r²SCAN", "starting_structure": "a calculated one from the Materials Project"}, "ground_state": {"method": "r²SCAN", "program": "dft", "energy_above_hull_meV_per_atom": 36, "magnetic_order": "none"}, "notes_on_the_results": {"notes": ["The remaining notes are on the crystal's structure and ground state.", "The crystal's relaxation moved far from the starting structure.", "Learned potentials relaxed some other structures of this formula and put them higher, and DFT didn't calculate them, so one may still be lower."]}, "run_times": {"this_property": ["r²SCAN relaxation in a fixed cell for the elastic constants, 9 runs (44 atoms, 36 k-points): from 39 s to 79 s (both of those: 7 steps) on 16 vCPUs, summing to 9.2 min."]}}